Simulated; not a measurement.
{"formula": "Ca3Ta3NbN8", "space_group": "R-3m", "property": "plasma frequency and Fermi velocity", "method": {"name": "r²SCAN", "program": "The DFT code and BoltzTraP2 26.3.1", "known_error": "In our tests on 28 metals, its plasma frequencies missed the measured ones by 13% in the median and were mostly too high, most of all in the magnets Fe and FeSn, at 1.7 and 2.6 times the measured."}, "notes": ["BoltzTraP2 interpolated the bands from 146 irreducible k-points. The sums over the Fermi surface are at 300 K, without spin–orbit coupling. The plasma frequency is Drude's, unscreened. All electrons are taken to have one mean free path λ, which isn't calculated. Correlations that make electrons heavier are left out."], "values": {"plasma_frequency_eV": 3.69, "rms_fermi_velocity_1e5_m_per_s": 5.58, "resistivity_times_mean_free_path_1e-16_ohm_m2": 20.7, "lowest_plasma_frequency_eV": 3.02, "highest_plasma_frequency_eV": 3.99, "resistivity_times_mean_free_path_along_best_axis_1e-16_ohm_m2": 18.3, "resistivity_times_mean_free_path_along_worst_axis_1e-16_ohm_m2": 28.2}, "structure": {"cell": {"a": 6.248, "c": 16.822}, "sites": [["Ca", "9d", 0.5, 0, 0.5], ["Ta", "9e", 0.5, 0, 0], ["Nb", "3a", 0, 0, 0], ["N", "6c", 0, 0, 0.2618], ["N", "18h", 0.1673, 0.8327, 0.5998]], "relaxed_in": "r²SCAN", "starting_structure": "a calculated one from the Alexandria database"}, "ground_state": {"method": "r²SCAN", "program": "dft", "energy_above_hull_meV_per_atom": 53, "magnetic_order": "none"}, "notes_on_the_results": {"notes": ["The plasma frequency is 3.99 eV in the ab plane and 3.02 along c, with a root mean square of 3.69. On their own k-mesh, these sums have 0.21 states per eV and atom at the Fermi level.", "The resistivity times λ is 18.3 × 10⁻¹⁶ Ω m² in the ab plane and 28.2 along c, with a harmonic mean of 20.7."]}, "run_times": {"this_property": ["r²SCAN single point with band energies, 3 runs (15 atoms, 320 k-points): from 14 s (bands at 49 k-points) to 20 s (bands at 320 k-points) on 16 vCPUs (AMD EPYC), summing to 50 s.", "BoltzTraP2, band interpolation and Boltzmann transport, 2 runs (15 atoms, 5 bands): 6 s (49 irreducible k-points) and 6 s (146 irreducible k-points) on 4 vCPUs (AMD EPYC).", "Together these used 14 vCPU-minutes."]}}